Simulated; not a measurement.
{"formula": "V6NiPd", "space_group": "Pm-3", "property": "Bader charges", "method": {"name": "r²SCAN, with Bader's analysis of the density", "program": "our DFT code", "known_error": "In our tests on over 100 crystals, our DFT code's and VASP's mean charges of an element differed by 0.01 e in the median, and by about 0.3 e at most, in perchlorates, where our DFT code's match a calculation with all the electrons."}, "notes": ["A Bader charge is not an oxidation state: in a salt it's usually smaller, and in an alloy it also counts how the atoms share the space.", "Our own script averages the atoms' charges, and gives any maximum of the density on a bond between two like atoms of a non-metal or metalloid to those atoms.", "Electrons between the atoms, as in an electride, count as an atom's unless the density has a maximum there.", "The remaining notes are on the crystal's structure and ground state.", "r²SCAN can give a metal moments that are too large, or that the real one lacks, and can choose the wrong order."], "values": {"mean_charges_e": {"V": 0.56, "Ni": -1.46, "Pd": -1.89}, "mean_basin_volumes_Å3": {"V": 11.5, "Ni": 16.3, "Pd": 19.8}}, "structure": {"cell": {"a": 4.723}, "sites": [["V", "6f", 0.2448, 0, 0.5], ["Ni", "1a", 0, 0, 0], ["Pd", "1b", 0.5, 0.5, 0.5]], "relaxed_in": "r²SCAN", "starting_structure": "a calculated one from the Open Quantum Materials Database"}, "ground_state": {"method": "r²SCAN", "program": "our DFT code", "energy_above_hull_meV_per_atom": 15, "magnetic_order": "antiferromagnetic"}, "run_times": {"this_property": ["Our DFT code, r²SCAN single point with Bader charges (8 atoms, 896 k-points, spin-polarised): 2.6 min on 16 vCPUs (AMD EPYC)."]}}